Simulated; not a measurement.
{"formula": "NbNi4Al5", "space_group": "P4/mmm", "property": "relaxed structure and formation energy", "method": {"name": "r²SCAN", "program": "dft", "known_error": "On alloys and other crystals with few anions or none in our tests, it missed measured formation enthalpies by 0.05 eV per atom and volumes by 1.5% on average. Its competing phases and elements may have used any of our builds. Put on one zero, their energies agreed within 0.13 meV per atom in nine of ten, but about one magnetic run in fifty ended in another state."}, "notes": ["A learned potential took the relaxation's first steps, and DFT finished it. No distortion of lower symmetry was looked for, except any that an order of spins or orbitals brings, so the crystal may be unstable against one.", "The hull is built from a list of measured and predicted phases of these elements, in the same method. Most of those were relaxed by a learned potential and then loosely by DFT, which in a few left the potential's cell as it was.", "In our tests the cohesive energies of 22 transition metals missed by 0.4 eV per atom on average, and a compound carries its elements' errors in proportion.", "The states at the Fermi level are averaged over about 0.1 eV.", "A label such as Ni1 counts that element's sites, in the structure's order.", "The formation energy is relative to bcc Nb, ferromagnetic fcc Ni and fcc Al.", "Our list of phases has no other structure of this formula, so none was compared."], "structure": {"cell": {"a": 2.864, "c": 15.481}, "sites": [["Nb", "1a", 0, 0, 0], ["Ni", "2g", 0, 0, 0.2223], ["Ni", "2g", 0, 0, 0.4079], ["Al", "1d", 0.5, 0.5, 0.5], ["Al", "2h", 0.5, 0.5, 0.1313], ["Al", "2h", 0.5, 0.5, 0.3149]], "relaxed_in": "r²SCAN", "before_relaxation": {"source": "a calculated one from the Alexandria database", "space_group": "P4/mmm", "cell": {"a": 2.894, "c": 15.543}, "sites": [["Nb", "1a", 0, 0, 0], ["Ni", "2g", 0, 0, 0.2217], ["Ni", "2g", 0, 0, 0.408], ["Al", "1d", 0.5, 0.5, 0.5], ["Al", "2h", 0.5, 0.5, 0.1308], ["Al", "2h", 0.5, 0.5, 0.3148]]}}, "values": {"formation_energy_eV_per_atom": -0.622, "energy_above_hull_meV_per_atom": 25, "cohesive_energy_eV_per_atom": 4.92, "band_gap_eV": 0.0, "states_at_fermi_level_per_eV_per_atom": 0.37, "unenhanced_sommerfeld_coefficient_mJ_per_K2_per_mol_of_atoms": 0.86, "density_g_per_cm3": 6.05, "volume_Å3_per_atom": 12.7, "magnetic_order": "none", "dimensions_of_bonding": 3, "is_polar": false, "nearest_neighbours_Å": {"Ni–Al": 2.47, "Nb–Nb": 2.86}, "neighbours": {"Nb": "4 Nb at 2.86 Å and 8 Al at 2.87 Å [cuboctahedron]", "Ni1": "8 Al (4 at 2.47 and 4 at 2.48 Å) and 5 Ni (4 at 2.86 and 1 at 2.87 Å)", "Ni2": "8 Al at 2.48 Å and 6 Ni (1 at 2.85, 4 at 2.86 and 1 at 2.87 Å)", "Al1": "8 Ni at 2.48 Å and 6 Al at 2.86 Å", "Al2": "4 Ni at 2.47 Å, 5 Al (1 at 2.84 and 4 at 2.86 Å) and 4 Nb at 2.87 Å", "Al3": "8 Ni at 2.48 Å and 6 Al (1 at 2.84 and 5 at 2.86 Å)"}, "shortest_distances_of_other_pairs_Å": {"Nb–Ni": 3.44}, "lowest_mixture_of_other_formulas": [{"formula": "NiAl", "space_group": "Pm-3m", "share_of_atoms": 0.7, "formation_energy_eV_per_atom": -0.676, "structure_is_from": "the Materials Project"}, {"formula": "Nb2NiAl3", "space_group": "P6_3/mmc", "share_of_atoms": 0.3, "formation_energy_eV_per_atom": -0.578, "structure_is_from": "OQMD"}], "energy_above_that_mixture_meV_per_atom": 25}, "notes_on_the_results": {"notes": ["The relaxed crystal is itself among the listed phases, one from Alexandria.", "No lower state came from starting with parallel or opposed spins."]}, "run_times": {"relaxation_and_ground_state": ["The learned potential PET-OMat, first guess at the structure, which DFT may not use (10 atoms): 11 s on 4 vCPUs (AMD EPYC).", "r²SCAN single point, 11 runs: from 10 s (10 atoms, 64 k-points, spin-polarised) to 23 s (20 atoms, 144 k-points, spin-polarised, light settings) on 4 vCPUs (AMD EPYC), summing to 3.0 min.", "r²SCAN relaxation (10 atoms, 324 k-points, 5 steps): 17 s on 4 vCPUs (AMD EPYC).", "r²SCAN single point with band energies (10 atoms, 392 k-points, bands at 175 k-points): 9 s on 16 vCPUs (AMD EPYC).", "Together these used 16 vCPU-minutes."]}}